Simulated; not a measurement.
{"formula": "Y2Ir2Cu", "space_group": "C2/c", "property": "orbital make-up of the electronic states", "method": {"name": "r²SCAN, with Löwdin's projections of the states", "program": "our DFT code", "known_error": "In our tests on 61 crystals, our DFT code and VASP agreed within 0.05 eV on a centre and 1 point on a share nine times in ten, but another choice of orbitals often changes a share by 10 to 60% of itself, and typically moves a centre by 0.1 eV, or by 0.3 for an early metal's d and 0.7 for a metal's p."}, "notes": ["Our DFT code projects the states on free atoms' orbitals, made orthogonal by Löwdin's method, and our own script averages over energy, so counts and shares are approximate.", "A shell's centre is the mean energy of the middle 80% of its filled states, over all its element's atoms, and its marks are the means around their 10% and 90% points. Its count includes its share of the bonds, so a formally empty shell has one too.", "Energies are from the Fermi level, and states are counted down to −12 eV, or −17 for Y 4d. A shell may have gaps between its marks, so its centre is a mean and needn't be a level. Weight in a distant band can pull a mark far out, and the centre too.", "Densities of states are of both spins, and are converged to about 5%, except beside narrow peaks and in dips. Those at the Fermi level are averaged over about 0.1 eV, so beside a steep edge they take in its tail.", "The rest of the states lies in shells that aren't named, such as most elements' outer s, or in no orbital, as between the atoms. Most metals' empty p shells aren't projected on, so their neighbours' counts and shares take in part of that weight.", "The d shell of Y is wide enough to take in part of the neighbours' states, so its weight in the filled states and at the Fermi level can be too high.", "These states are calculated without spin–orbit coupling, which would split Ir 5d."], "caution": "The crystal's structure or ground state is in some doubt; see the notes after the results.", "values": {"filled_shells": {"Y 4d": {"electrons_per_atom": 2.0, "centre_eV": -2.68, "lower_mark_eV": -4.7, "upper_mark_eV": -0.6}, "Ir 5d": {"electrons_per_atom": 8.2, "centre_eV": -2.61, "lower_mark_eV": -4.2, "upper_mark_eV": -0.8}, "Cu 3d": {"electrons_per_atom": 9.7, "centre_eV": -2.83, "lower_mark_eV": -3.9, "upper_mark_eV": -1.5}}, "states_at_the_fermi_level_per_eV_per_atom": 0.46, "mean_states_per_eV_per_atom_in_ranges_from_the_fermi_level": {"−1.5 to 0 eV": 0.83, "−0.3 to 0 eV": 0.54, "0 to 0.3 eV": 0.48, "0 to 1.5 eV": 0.66}, "shares_at_the_fermi_level_percent": {"Ir 5d": 33, "Y 4d": 33, "Cu 3d": 7, "the rest": 27}, "states_at_the_fermi_level_per_eV_per_atom_of_its_element": {"Y 4d": 0.38, "Ir 5d": 0.38, "Cu 3d": 0.16}}, "structure": {"cell": {"a": 9.753, "b": 5.355, "c": 7.803, "beta": 106.3}, "sites": [["Y", "8f", 0.1464, 0.1482, 0.1491], ["Ir", "8f", 0.1337, 0.3554, 0.5107], ["Cu", "4e", 0, 0.6496, 0.25]], "relaxed_in": "r²SCAN", "starting_structure": "a calculated one from the Alexandria database"}, "ground_state": {"method": "r²SCAN", "program": "our DFT code", "energy_above_hull_meV_per_atom": 34, "magnetic_order": "none"}, "notes_on_the_results": {"notes": ["Within 1.5 eV of the Fermi level the density of states, per eV and atom and averaged over about 0.1 eV, is highest (1.10) at −1.10 eV. Within 1.5 eV of the Fermi level it is lowest (0.44) at +0.45 eV.", "The remaining notes are on the crystal's structure and ground state.", "The crystal lies 34 meV per atom above another structure of this formula, one from Alexandria in space group Immm."]}, "run_times": {"this_property": ["Our DFT code, r²SCAN single point with density of states (10 atoms, 320 k-points, 1,764-point k-mesh for the density of states): 53 s on 16 vCPUs (Intel Xeon)."]}}